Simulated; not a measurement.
{"formula": "MgFe6Ge6", "space_group": "P6/mmm", "property": "altermagnetism and spin splitting", "method": {"name": "r²SCAN", "program": "dft", "known_error": "Its classing of a given order agreed with a second analysis for all 137 antiferromagnets in our tests, so it is as sure as the calculated order and structure."}, "notes": ["The remaining notes are on the crystal's structure and ground state.", "r²SCAN puts the magnetic metals Cr, Fe and Co too low in energy beside many of their compounds, so one that has been made can seem unstable, most of all where that element is among its competing phases.", "r²SCAN can give a metal moments that are too large, or that the real one lacks, and can choose the wrong order."], "structure": {"cell": {"a": 5.065, "c": 8.099}, "sites": [["Mg", "1a", 0, 0, 0], ["Fe", "6i", 0.5, 0, 0.2489], ["Ge", "2c", "1/3", "2/3", 0], ["Ge", "2d", "1/3", "2/3", 0.5], ["Ge", "2e", 0, 0, 0.3407]], "relaxed_in": "r²SCAN", "starting_structure": "a measured one from the Crystallography Open Database"}, "values": {"is_altermagnet": false, "largest_spin_moment_within_a_sphere_μB": 2.49, "best_other_order_less_best_altermagnet_meV_per_magnetic_atom": -291}, "measured": ["Measured: ordered moment 1.59 μB (for Fe, powder neutron diffraction)."], "ground_state": {"method": "r²SCAN", "program": "dft", "energy_above_hull_meV_per_atom": 25, "magnetic_order": "antiferromagnetic"}, "notes_on_the_results": {"notes": ["In the calculated order, spins are parallel out to 2.53 Å, and opposed in all of the Fe–Fe pairs at 4.03 Å and in all at 4.07 Å. The real crystal's pattern can be another.", "It isn't an altermagnet, since an inversion takes one spin's atoms to the other's, which makes the two spins' bands the same at every k-point. Of the orders that were searched, the best altermagnet lies 291 meV per Fe higher. That compares the best order of each sort on the structure and k-points of the search's rougher runs, and so leaves out what each gains by relaxing."]}}